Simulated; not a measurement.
{"formula": "Ag2MgSiS4", "space_group": "I-4", "property": "point defect", "of": {"defect": "F on S's site"}, "method": {"name": "r²SCAN supercell at one k-point, searched from several starting structures in PBEsol, corrected for its size, and set against HSE06's band edges", "program": "VASP 6.6.1, with our DFT code for the band edges and the permittivity, and pydefect 0.10.1 for the correction"}, "notes": ["Charges from +1 to −1 were calculated, in a supercell of 48 atoms whose images lie 10.5 Å apart. There, at one mean-value k-point, away from Γ, VASP relaxed twelve defect structures with PBEsol, and then, with r²SCAN, the best at each charge that the defect held. A relaxation stops, often at its first step in the second functional, once it is predicted to gain under 4 meV more in the first or 8 meV in the second, and that gain is counted. One that runs out of steps may have up to 50 meV left. The size correction (after Kumagai and Oba) uses a static permittivity of 7.3 to 7.9 by axis.", "F₂ is taken as no richer than at 1000 K and 1 bar, and all else is at 0 K.", "The remaining notes are on the crystal's structure and ground state.", "r²SCAN puts Cu's and Ag's filled d levels too high, so such a compound's gap is typically 0.6 to 1.1 eV too narrow, and can close."], "caution": "Some of these results are doubtful; see the notes after them.", "values": {"host_band_gap_eV": 2.93, "stable_charges": [1, -1], "transition_levels": [{"charges": "+1/-1", "above_valence_band_eV": 2.08, "below_conduction_band_eV": 0.85}], "formation_energy_with_fermi_level_at_valence_band_top_eV": {"+1": 0.27, "-1": 4.44}, "formation_energy_with_fermi_level_in_mid_gap_eV": 1.74, "growth_for_these_energies": {"favours_the_defect": "most", "chemical_potentials_from_elements_at_0_K_eV": {"F": -4.27, "S": -0.53}, "in_equilibrium_with": ["the phases into which the crystal would decompose, in its place", "elemental Ag", "solid Ag₁₀Si₃S₁₁ from the Materials Project", "solid Ag₈SiS₆ from the Materials Project", "solid Mg₂SiS₄ from the Materials Project", "solid MgF₂ from the Materials Project"]}}, "structure": {"cell": {"a": 5.714, "c": 10.617}, "sites": [["Ag", "2a", 0, 0, 0], ["Ag", "2c", 0, 0.5, 0.25], ["Mg", "2b", 0, 0, 0.5], ["Si", "2d", 0, 0.5, 0.75], ["S", "8g", 0.2088, 0.276, 0.6348]], "relaxed_in": "r²SCAN", "starting_structure": "a calculated one from the Alexandria database"}, "ground_state": {"method": "r²SCAN", "program": "our DFT code", "energy_above_hull_meV_per_atom": 6, "magnetic_order": "none"}, "notes_on_the_results": {"notes": ["Aligned by the mean electrostatic potential, HSE06's valence-band top lies 0.53 eV below r²SCAN's, and its conduction-band bottom 0.16 eV above r²SCAN's, whose gap is 2.24 eV with the supercell's settings. Unless it is said below, a deep level stays put while those edges move, so its depth changes by that edge's shift.", "The level (+1/−1) takes more than one electron at once (negative U), and there the charge 0 lies 0.48 eV higher with its electron self-trapped (and its self-interaction taken out).", "At a charge of +1, it has 1 Si at 1.71 Å and 1 Mg at 2.08 Å, where S had 1 Si at 2.14 Å, 1 Mg at 2.44 Å and 2 Ag at 2.54 to 2.60 Å (of which 2 Ag are now 3.66 Å away), and lies 0.7 Å off the site. At a charge of −1, it has 1 Mg at 1.82 Å and 2 Ag at 2.39 to 2.68 Å, where S had 1 Si at 2.14 Å, 1 Mg at 2.44 Å and 2 Ag at 2.54 to 2.60 Å (of which 1 Si is now 3.19 Å away), and lies 1.4 Å off the site, and one Ag atom has moved 1.3 Å towards the defect's site.", "These energies put the crystal 6 meV per atom above its competing phases of other formulas, which is within the functional's error, so it is taken as level with them, which narrows the chemical potentials' range or fixes them.", "The following capture's numbers are only for information, and aren't settled, since one of its two states is never stable. At a charge of 0 the defect can capture a hole from the valence-band top, which frees 2.57 eV. The atoms then move, by 7.5 amu^½ Å in mass-weighted distance, and give 1.35 eV to phonons, so the emission peaks at 1.22 eV. Of that relaxation, 0.09 eV is the correction for the cell's size, mostly for the ions' polarisation beyond it. The motion and its forces are only those within the cell. By the forces that set off that motion, the phonons' mean energy is 32 meV, and so the Huang–Rhys factor is 42. That makes the band 0.49 eV wide at half its height in the cold, and 0.66 eV at 300 K. The two states' parabolas cross 0.28 eV up, which is the classical barrier to capture without light. Any error in HSE06's gap passes into these energies. This capture is at the level (+1/0), 2.57 eV above the valence-band top and 0.36 eV below the conduction-band bottom. That isn't among the levels above, since the state at a charge of 0 misses being stable by 0.48 eV where it comes nearest. In that state the electron traps itself. 31% of its orbital is on one Si, with 26% in all on two S, 10% on one F and 7% on one Ag nearby. The Si's bond to F, of 1.71 Å, lengthens by 0.20 Å, and its 3 bonds to S, of 2.10 Å, lengthen by between 0.07 and 0.16 Å. The Si moves 0.34 Å relative to those neighbours.", "With the Fermi level at the valence-band top, the formation energy is 2.84 eV at a charge of 0. By these runs that charge is never stable.", "Only the nearest neighbours are listed, so longer bonds may be left out. HSE06 often makes so wide a gap too narrow, by a few tenths of an eV or, in the widest, by over 2 eV, so levels may lie further from one edge or both than is given, and one just inside the true gap may be missed. The edges' error also passes into the formation energies of charged states, and of those with a shallow or localised carrier."], "on_the_method": {"known_error": "Twenty donors' levels were 0.15 eV from measured ones on average, but the seven deeper than 0.1 eV were 0.4 off and the worst 1.4; formation energies were 0.5 eV off for Schottky and Frenkel pairs, nearly all in halides, and a like calculation of neutral oxygen vacancies was 0.8 eV off."}}, "run_times": {"this_property": ["Our DFT code, r²SCAN single point (8 atoms, 4×4×4 k-mesh): 7 s on 4 vCPUs (Intel Xeon).", "Our DFT code, HSE06 single point with band energies (8 atoms, 4×4×4 k-mesh, bands at 1 k-point): 26 s on 16 vCPUs (Intel Xeon).", "Our DFT code, r²SCAN single point with band energies (8 atoms, 5×5×5 k-mesh, bands at 4 k-points): 6 s on 4 vCPUs (Intel Xeon).", "Our DFT code, r²SCAN DFPT Γ-point phonons, permittivity and Born charges with their ground state (8 atoms, 5×5×5 k-mesh, further k-points of its own for the field's response): 38 s on 16 vCPUs (Intel Xeon).", "pydefect, finite-size charge corrections, 14 runs: 2 to 4 s each on 4 vCPUs (AMD EPYC), summing to 41 s.", "Its runs, timed or not, include those on the perfect crystal, and any on an element, but not those behind its hull of competing phases."]}}